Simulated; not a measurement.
{"formula": "BiSbTeO6", "space_group": "P-31c", "property": "refractive index and optical absorption", "method": {"name": "r²SCAN by independent particles, moved to HSE06's gap, without excitons, local fields, phonons or spin–orbit coupling", "program": "dft", "known_error": "In our tests on 54 crystals with direct gaps over 1.2 eV, it missed the refractive index measured below the gap by 3% on average, while Abbe numbers were about a quarter too high, and absorption near the edge was often only half the measured."}, "notes": ["If p, d or f levels of Bi, Sb and Te form a band edge, spin–orbit coupling mixes them, which can brighten a weak or forbidden transition, though not one that parity forbids, and can shrink the spread between polarisations.", "The onsets share the error of HSE06's gap. In our tests on 56 compounds of Tl, Pb or Bi, HSE06 without spin–orbit coupling missed the measured gap by 0.5 eV on average, and was usually too wide.", "The remaining notes are on the crystal's structure and ground state.", "The gap in r²SCAN is typically 20 to 30% too narrow, by our tests.", "With spin–orbit coupling a gap in r²SCAN is usually too narrow, so it needn't be nearer the real one than the gap without."], "caution": "Some of these results are doubtful; see the notes after them.", "structure": {"cell": {"a": 5.536, "c": 9.78}, "sites": [["Bi", "2b", 0, 0, 0], ["Sb", "2c", "1/3", "2/3", 0.25], ["Te", "2d", "2/3", "1/3", 0.25], ["O", "12i", 0.0256, 0.3723, 0.1377]], "relaxed_in": "r²SCAN", "starting_structure": "a calculated one from the Alexandria database"}, "values": {"refractive_index_at_long_wavelengths": 2.39, "electronic_permittivity": 5.72, "refractive_index_at_589_nm": 2.58, "refractive_index_at_589_nm_by_polarisation": {"across c": 2.58, "along c": 2.57}, "birefringence_at_long_wavelengths": 0.089, "birefringence_at_589_nm": 0.017, "abbe_number": null, "onset_of_direct_absorption_at_1_per_μm_eV": 2.39, "onset_above_band_gap_eV": 0.09, "onset_of_direct_absorption_at_10_per_μm_eV": 3.07, "direct_absorption_at_589_nm_per_μm": 0, "efficiency_of_an_ideal_solar_cell_0.5_μm_thick_by_direct_absorption_percent": 13.3}, "ground_state": {"method": "r²SCAN", "program": "dft", "energy_above_hull_meV_per_atom": 169, "magnetic_order": "none"}, "notes_on_the_results": {"notes": ["Every transition is moved up by 0.57 eV, which makes the least direct gap 2.30 eV, as in HSE06. That is also its band gap.", "The transition across r²SCAN's least direct gap, at Γ, is weak: its Kane energy 2|p|²/m is 0.84 eV, as a mean over polarisations (0.00 across c and 2.5 along c). The first transition at that point whose mean Kane energy is 1 eV or more lies 2.71 eV higher.", "Some polarisation reaches 1 per μm at 2.31 eV, and at 2.95 eV all of them do, a spread of 0.64 eV. By axis, it is first reached at 2.95 eV across c and 2.31 eV along c.", "Up to 9 eV, the mean ε₂, smoothed by 0.1 eV, has peaks of 4.3 at 3.5 eV, 5.5 at 5.1 eV and 8.6 at 6.3 eV.", "The mean index rises by 0.1844 from 656 to 486 nm, for an Abbe number of 8.6, which doesn't count, since the crystal absorbs at or near those wavelengths.", "Sunlight (AM1.5G) offers 9.0 mA/cm² above the band gap of 2.30 eV, of which a film 500 nm thick on a mirror, with no reflection at its front, absorbs 7.3. With only the radiative loss of a perfect absorber with that gap, a film's efficiency would be 13.3%.", "Spin–orbit coupling, which is left out, narrows the least direct gap by 0.23 eV, and may move the onsets by as much. The absorption at 589 nm could then be much stronger. A solar cell's efficiency could be far from this one."]}, "run_times": {"this_property": ["HSE06 single point with band energies (18 atoms, 48 k-points, bands at 2 k-points): 30 s on 16 vCPUs (AMD EPYC).", "r²SCAN single point with independent-particle optics (18 atoms, 75 k-points, 138 bands, k·p interpolation between the k-points): 62 s on 4 vCPUs (AMD EPYC).", "r²SCAN single point with independent-particle optics (18 atoms, 75 k-points, 1 k-point for the optics, 27 empty bands): 14 s on 4 vCPUs (AMD EPYC).", "Together these used 13 vCPU-minutes."]}}